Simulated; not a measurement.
{"formula": "K4Nb2O7", "space_group": "C2/m", "property": "spin–orbit splittings at the band edges", "method": {"name": "r²SCAN with spin–orbit coupling", "program": "dft", "known_error": "In our tests on 11 semiconductors with no atom heavier than tellurium, r²SCAN's split-off energies were typically 5% under the measured ones (in Carrier and Wei, arXiv:cond-mat/0403409), while its gaps are usually too narrow, and its spin splittings have had only one test against measurement (Sakano et al., arXiv:1205.3005)."}, "notes": ["The bands, and so the gap, were made self-consistent with spin–orbit coupling, with no atom moved.", "The crystal has an inversion, which with time reversal keeps every level twofold, so no band's spins are split.", "The remaining notes are on the crystal's structure and ground state.", "In a wide-gap oxide of Ti, V, Nb, Ta, Mo or W, the gap in r²SCAN is typically 0 to 15% below the measured edge of absorption, by our tests."], "values": {"r²SCAN_gap_without_the_coupling_eV": 4.61, "r²SCAN_gap_with_the_coupling_eV": 4.61, "valence_top_at": "Γ", "conduction_bottom_at": "Γ", "valence_spin_splitting_meV": 0, "valence_spin_splitting_coefficient_α_eV_Å": 0, "conduction_spin_splitting_meV": 0, "conduction_spin_splitting_coefficient_α_eV_Å": 0}, "structure": {"cell": {"a": 10.902, "b": 6.399, "c": 7.361, "beta": 99.61}, "sites": [["K", "2a", 0, 0, 0], ["K", "2c", 0, 0, 0.5], ["K", "4i", 0.3145, 0, 0.3121], ["Nb", "4i", 0.3579, 0, 0.8], ["O", "2b", 0, 0.5, 0], ["O", "4i", 0.206, 0, 0.8724], ["O", "8j", 0.1256, 0.2691, 0.3379]], "relaxed_in": "r²SCAN", "starting_structure": "a calculated one, made by putting other elements into a structure from the Materials Project or the Crystallography Open Database and relaxing it with the learned potential PET-OMat"}, "ground_state": {"method": "r²SCAN", "program": "dft", "energy_above_hull_meV_per_atom": 53, "magnetic_order": "none"}, "notes_on_the_results": {"notes": ["Without the coupling, neither edge is a threefold level that lies clear of the other bands, so no split-off energy is given."]}, "run_times": {"this_property": ["r²SCAN+SOC single point with band energies (13 atoms, 36 k-points, with a search for the band edges over many further k-points): 16 s on 16 vCPUs (Intel Xeon)."]}}